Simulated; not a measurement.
{"formula": "MnPd3Ga2", "space_group": "P4/mmm", "property": "magnetocrystalline anisotropy and orbital moments", "method": {"name": "r²SCAN with spin–orbit coupling, in the projected form, by second variation, summed by tetrahedra", "program": "dft", "known_error": "On 20 ferromagnetic metals in our tests, given their measured structures and orders, it had the measured easy direction for 16 and the anisotropy constant within a factor of two for 10, but another order can reverse its sign. r²SCAN has no unique form for spins that can tilt. On 60 random magnets with small cells, in the DFT code but with smearing, older PAW data and coarser k-meshes, the spin–orbit part in its multicollinear form, which we trust less, differed from the projected form's by a median of 21%, and had the other sign for 6. In the projected form, second variation came within 10% of self-consistent runs for 56 of the 58 of those that had both."}, "notes": ["In the calculated order, spins are opposed in all of the Mn–Mn pairs at 3.00 Å and in none at 4.24 Å. The real crystal's pattern can be another.", "The anisotropy is for 0 K, and includes the dipolar energy. We haven't tested the orbital moments against measurements.", "The remaining notes are on the crystal's structure and ground state.", "r²SCAN can give a metal moments that are too large, or that the real one lacks, and can choose the wrong order."], "values": {"anisotropy_constant_MJ_per_m3": -0.24, "anisotropy_energy_meV_per_magnetic_atom": -0.13, "easy_plane_at_right_angles_to": "c", "direction_is_clear_of_the_k_point_error": true, "orbital_moments_μB": {"spins along c": {"Mn": 0.013}, "spins along a": {"Mn": 0.013}}}, "structure": {"cell": {"a": 2.998, "c": 9.782}, "sites": [["Mn", "1a", 0, 0, 0], ["Pd", "1d", 0.5, 0.5, 0.5], ["Pd", "2h", 0.5, 0.5, 0.1792], ["Ga", "2g", 0, 0, 0.3357]], "relaxed_in": "r²SCAN", "starting_structure": "a calculated one from the Alexandria database"}, "ground_state": {"method": "r²SCAN", "program": "dft", "energy_above_hull_meV_per_atom": 58, "magnetic_order": "antiferromagnetic"}, "notes_on_the_results": {"notes": ["Spin–orbit coupling is added to the collinear state by second variation. In r²SCAN the spin moments within atomic spheres are Mn ±4.22 μB.", "The spins lie in the plane at right angles to c. Along c they cost 0.130 meV per magnetic atom more, so K = −0.236 MJ/m³, to within about 0.009 from the k-points and how they are summed.", "In meV per magnetic atom, the energy along a less that along c is made of −0.202 from spin–orbit coupling in second variation with smearing, −0.004 from removing the smearing and +0.076 from the dipolar fields between the atoms (without a sample's shape). Half the change in each element's spin–orbit energy is Mn −0.074, Pd −0.121, Ga −0.005. That splits what two elements cause together equally between them, and would add up to the first part if second order were exact.", "Orbital moments are means over a site's atoms, projected on orthogonalised (Löwdin) atomic orbitals, in second variation, and positive where parallel to the atom's spin.", "The dipolar part is summed over the spin density of the run without spin–orbit coupling. It leaves out each atom's field on itself, taking an atom to be all the points that lie nearest to it.", "In its projected form, r²SCAN sees the spin density only along the direction that is being tested, so a tilt of the spins away from that direction has no exchange field.", "The finest k-mesh has 1,944 points. The directions' energies are summed on it by tetrahedra, which have no smearing but converge more slowly with the k-mesh. The density, the spin and orbital moments and the elements' shares have a Gaussian smearing of 0.1 eV. The PAW data and the cutoff, of 528 eV, are the defaults of the DFT code."]}, "run_times": {"this_property": ["r²SCAN single point (12 atoms, 243 k-points, spin-polarised): 18 s on 4 vCPUs (Intel Xeon).", "NumPy and SciPy, dipolar sum over the spin density: 6 s on 4 vCPUs (Intel Xeon).", "r²SCAN single point with force-theorem magnetic anisotropy, continued from the converged state (12 atoms, 243 k-points, 1,944-point k-mesh for the non-self-consistent bands, spin-polarised): 3.0 min on 4 vCPUs (Intel Xeon).", "Together these used 14 vCPU-minutes."]}}